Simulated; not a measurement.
{"formula": "MgFeF4", "space_group": "Cmmm", "property": "dielectric response", "method": {"name": "r²SCAN+U (U = 2.5 eV on Fe) finite displacements for the vibrations and the Born charges, by forces and Berry phases, and HSE06 perturbation theory for the electronic permittivity, at 0 K, in its magnetic order and averaged over that order's domains", "program": "dft", "known_error": "In our tests of this method on magnetic insulators in which HSE06 gave a value, most of them with a U, the electronic permittivity was typically 5% from the measured one (12 crystals, whose mean errors reached 10%), and the static one typically 7% (15, many measured at room temperature, whose mean errors reached 21%)."}, "notes": ["Perturbation theory here doesn't take r²SCAN with spin, so the electronic permittivity is HSE06's, on the same structure.", "The indices and the reflectance, at normal incidence, hold well below the gap and above the vibrations, and the polarisability is by Clausius and Mossotti's relation. A single permittivity is a mean over directions, and the single index and the reflectance follow from the mean electronic permittivity. The principal indices are listed lowest first, and the birefringence is their spread.", "Tensors have x along a and y in the plane of a and b, and a Born tensor is that of the atom at its site's listed position, with a row for each direction of the field. An element's sites are numbered in the structure's order.", "The listed frequencies are harmonic, at Γ and transverse, with each degenerate set given once. Stability away from Γ wasn't calculated.", "The remaining notes are on the crystal's structure and ground state.", "In our tests on five chlorides and bromides, the gap in r²SCAN with a U was up to 1.5 eV too narrow. We have tested no fluoride, whose gap may be several eV too narrow.", "r²SCAN+U can choose the wrong magnetic order, or give one to a crystal that really has none."], "caution": "The crystal's structure or ground state is in some doubt; see the notes after the results.", "structure": {"cell": {"a": 6.608, "b": 6.663, "c": 3.155}, "sites": [["Mg", "2a", 0, 0, 0], ["Fe", "2c", 0.5, 0, 0.5], ["F", "4h", 0.1928, 0, 0.5], ["F", "4i", 0, 0.2935, 0]], "relaxed_in": "r²SCAN+U (U = 2.5 eV on Fe)", "starting_structure": "a calculated one from the Open Quantum Materials Database"}, "values": {"static_permittivity": 6.03, "electronic_permittivity": 2.13, "ionic_permittivity": 3.9, "refractive_index": 1.46, "principal_refractive_indices": [1.447, 1.456, 1.476], "birefringence": 0.029, "reflectance_below_the_gap": 0.035, "electronic_polarisability_Å3_per_formula_unit": 4.54, "static_permittivity_tensor": [[7.66, 0, 0], [0, 5.18, 0], [0, 0, 5.25]], "electronic_permittivity_tensor": [[2.12, 0, 0], [0, 2.09, 0], [0, 0, 2.18]], "born_charges_e": [{"site": "Mg", "mean": 2.12, "tensor": [[2.08, 0, 0], [0, 2.19, 0], [0, 0, 2.1]]}, {"site": "Fe", "mean": 2.18, "tensor": [[2.33, 0, 0], [0, 1.87, 0], [0, 0, 2.32]]}, {"site": "F1", "mean": -1.08, "tensor": [[-1.47, 0, 0], [0, -0.76, 0], [0, 0, -1.01]]}, {"site": "F2", "mean": -1.07, "tensor": [[-0.73, 0, 0], [0, -1.27, 0], [0, 0, -1.2]]}], "infrared_active_frequencies_cm-1": [167, 174, 209, 340, 351, 360, 387, 408, 476], "permittivity_that_each_adds": [0.01, 1.29, 0.64, 0.0, 0.98, 0.01, 0.04, 0.56, 0.38], "other_optical_frequencies_cm-1": [68, 250, 256, 289, 380, 512], "highest_polar_longitudinal_frequency_cm-1": 608}, "ground_state": {"method": "r²SCAN+U", "program": "dft", "energy_above_hull_meV_per_atom": 13, "magnetic_order": "antiferromagnetic", "kind_of_order_is_decided_in_this_method": false}, "notes_on_the_results": {"notes": ["Of the 3.90 that the ions add to the mean permittivity, 1.29 comes from the vibration at 174 cm⁻¹ (kinetic energy 73% F and 19% Fe), 0.98 from that at 351 cm⁻¹ (54% F, 24% Mg and 22% Fe) and 0.64 from that at 209 cm⁻¹ (65% F and 35% Fe). The polar vibrations' mean frequency, weighted by what each adds and taken over inverse squares, is 235 cm⁻¹.", "The lowest optical vibration's kinetic energy is 100% F, and the highest one's 100% F.", "The structure's symmetry forbids piezoelectricity.", "For comparison, the crystal was relaxed again and calculated wholly in PBEsol, with a U of 3.5 eV on Fe. Its volume there is 0.6% larger. Its gap on the k-mesh is then 2.99 eV. That gives a mean electronic permittivity of 2.31 and a static one of 6.56, with the lowest vibration at 71 cm⁻¹. That relaxation, and any run in PBEsol with phonons or Berry phases, count in this record's times, but not in its values.", "The remaining notes are on the crystal's structure and ground state.", "The magnetic order is undecided, since the lowest states are too close to rank with confidence.", "The gap depends on the order: in r²SCAN+U and on the same k-points, another state, with a net moment of 4.0 μB per formula unit, has a gap that is 0.19 eV narrower."]}, "run_times": {"this_property": ["r²SCAN+U finite-difference Γ-point phonons with their ground state (12 atoms, 72 k-points, spin-polarised): 1.7 min on 16 vCPUs (AMD EPYC).", "r²SCAN+U single point with Berry-phase polarisation, 7 runs (12 atoms, 105 k-points, spin-polarised): 10 to 39 s each on 4 vCPUs, summing to 2.7 min.", "r²SCAN+U single point with Berry-phase polarisation, 6 runs (12 atoms, 105 k-points, spin-polarised): 11 to 21 s each on 16 vCPUs, summing to 1.7 min.", "HSE06 single point (12 atoms, 18 k-points, spin-polarised): 85 s on 16 vCPUs (Intel Xeon).", "HSE06 DFPT permittivity and Born charges with their ground state (12 atoms, 18 k-points, further k-points of its own for the field's response, spin-polarised): 1.7 min on 16 vCPUs (AMD EPYC).", "PBEsol+U single point, 5 runs (12 atoms, spin-polarised): from 6 s (32 k-points, light settings) to 24 s (270 k-points) on 4 vCPUs (AMD EPYC), summing to 57 s.", "PBEsol+U search for the lowest filling of the orbitals, 2 runs (12 atoms, 18 k-points, spin-polarised, light settings): 4 to 20 s each on 4 vCPUs (AMD EPYC).", "PBEsol+U relaxation (12 atoms, 72 k-points, spin-polarised, 5 steps): 9 s on 16 vCPUs (AMD EPYC).", "PBEsol+U single point with band energies, 2 runs (12 atoms, 270 k-points, spin-polarised): 8 s (bands at 25 k-points) and 11 s (bands at 147 k-points) on 16 vCPUs (AMD EPYC).", "PBEsol+U DFPT Γ-point phonons, permittivity and Born charges with their ground state (12 atoms, 72 k-points, spin-polarised): 3.1 min on 16 vCPUs (AMD EPYC).", "Together these used 3.0 vCPU-hours."]}}